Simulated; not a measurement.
{"film": "amorphous In–Ga–Zn oxide (In:Ga:Zn = 5:1:6)", "defect": "one added H", "method": "Plane-wave PAW DFT in VASP 6.6.1, with the potentials In_d, Ga_d_GW, Zn, O and H, at 450 eV, in a periodic amorphous cell of about 72 metal atoms, made self-consistent at the one k-point (¼, ¼, ¼). Each run begins with a rough one in PBEsol, which in a charged cell gives a BRMIX warning, as it starts from neutral atoms. Every run is a single point at a structure that r²SCAN relaxed in our DFT code, in a cell that a learned potential had quenched. A defect's structure is a minimum from a search about one site. It needn't be the lowest there, nor its charge the stable one. The cell has one defect for about 100 O, and a uniform background cancels any charge. Its O are matched to the perfect film's by the least movement, which also names any vacant site, and a distance from the defect is from the nearest of that site and its H. r²SCAN and LAK are meta-GGAs, and HSE06 is a screened hybrid. A quadrupole coupling, as NMR sees it, is C_Q = eQV_zz/h, where V_zz is the largest principal value in size of the electric field gradient at the nucleus, with the atoms at rest and no spin. η is that tensor's asymmetry, from 0 to 1, and near 1 the sign of C_Q means little. Q is 2.85783 for ²H, −25.58 for ¹⁷O, 772 for ¹¹⁵In, 107 for ⁷¹Ga and 122 for ⁶⁷Zn, in mb (Pyykkö, Mol. Phys. 116, 1328, 2018), the last good to 8%. The cores are frozen, so their polarisation is left out. The atoms described are any H, any hydroxyl's O, the nearest metal to any H on metal and, where electrons are trapped, the nearby metal or pair of metals whose spheres gain most s electrons in r²SCAN. Beside an H, those must also match the metals that hold the electrons in our DFT code. If that leaves no O or no metal, the most changed one is added, which is that within 4 Å whose 1s level the defect moves most, up or down. In, Ga and Zn count as bonded to O within 2.65, 2.35 and 2.5 Å, and to H within 2.45, 2.2 and 2.25, and H to O within 1.3.", "film's_making": "The film is modelled by 7 cubic, periodic and stoichiometric cells of 162 atoms, with no surface and no hydrogen of their own. A learned potential cooled each from a melt, at 10 K/ps from 1,900 to 700 K, at no pressure. 1 more of this film's cells was dropped for beginning to crystallise. r²SCAN relaxed the cells to zero pressure, though a cube keeps a shear stress of about 1 GPa, and aged them: it put a vacancy (neutral, and +2) or a proton at each O, or a hydride beside each metal atom, relaxed, undid that and relaxed again, and kept any form that was over 0.04 eV lower with no O–O or metal–metal bond. A wider search can still find lower ones. A sputtered or ALD film isn't made so, and its structure may differ.", "known_errors": "Against PySCF's r²SCAN with all electrons in 11 small molecules, the gradients at In, Ga and Zn were on average 10 to 12% too small with the usual potentials, and 2 to 4% with semicore ones, which free the next s and p shells. With either they were about 4% too small at O, and 3% too large at H. In four cells of amorphous InGaZnO₄, semicore potentials raised In's by 10%, Ga's by 9% and Zn's by 4%. No value here is corrected for that. In five defects' cells with the usual potentials, a cutoff of 600 eV or four k-points moved an element's in r²SCAN by under 1% on average. No larger cell was tried, and no second code has repeated a film.", "lab_check": "Against seven measured couplings of Zn, Ga and O in crystalline oxides and hydroxides, r²SCAN's median miss was 20%, which misses our bar of 15%, LAK's 20% and HSE06's 18%. r²SCAN's were 20 to 26% too small at three Ga, 43% at the one Zn, and up to 17% too large at three O. With semicore potentials, which we tried afterwards, its median miss was 18%. We found none at In or H, or in a film.", "series": "Quadrupole couplings: added H atoms in amorphous In–Ga–Zn oxide (In:Ga:Zn = 5:1:6)", "cell": {"name": "cell 6, site 82", "atoms_with_no_defect": "In30 Ga6 Zn36 O90", "side_Å": 12.75, "film's_density_g/cm³": 6.14}, "charge": "−1", "hydrogen_is": "a hydroxyl", "atoms_within_4_Å_of_the_defect_or_described_below,_by_their_numbers_in_this_cell,_xyz_in_Å": "H 162: 0.00 0.00 0.00; O 82: -0.09 0.47 0.85; O 80: 1.84 0.99 -0.98; O 121: -0.44 -0.44 -2.27; Zn 40: 1.65 1.44 0.93; Zn 44: -0.32 -0.96 2.20; O 85: 1.65 -1.91 -0.45; In 29: -0.11 1.63 -2.05; In 0: -0.14 -2.33 -1.36; O 74: -2.19 1.64 -0.91; Ga 34: 2.77 -0.69 -1.16; In 26: -1.85 2.20 1.16; O 139: -2.01 -1.83 1.82; O 146: 1.25 -1.94 2.54; O 134: 3.04 0.59 1.90; Zn 55: 1.58 -3.16 1.08; O 84: -0.18 3.55 -1.20; O 153: -0.14 -3.81 0.37; O 131: -3.53 0.76 1.56; O 83: -2.08 -3.01 -1.49; In 8: -3.92 0.31 -0.54; O 99: -0.91 -0.10 3.89", "about_this_form": ["In r²SCAN this form's highest filled level lies over the conduction edge or within 0.3 eV of it, so in a larger cell the band may take its electrons.", "Its H is bonded as at charge +1, and metals nearby trap the two further electrons. Except in Ga-rich films with no In, such forms nearly always lie over their site's form at +1 in HSE06, even with the Fermi level at the conduction edge."], "nuclei": [{"nucleus": "²H of atom 162", "is": "a hydroxyl's H", "neighbours_(and_how_many_O_each_metal_has)": "nearest O at 0.971 and 2.31 Å; its O has Zn at 1.99 Å (4 O), Zn at 1.99 Å (4 O), In at 2.49 Å (4 O)", "C_Q_MHz": {"r²SCAN": 0.286, "LAK": 0.287, "HSE06": 0.288}, "η": {"r²SCAN": 0.06, "LAK": 0.07, "HSE06": 0.07}}, {"nucleus": "¹⁷O of atom 82", "is": "a hydroxyl's O", "neighbours_(and_how_many_O_each_metal_has)": "Zn at 1.99 Å (4 O), Zn at 1.99 Å (4 O), In at 2.49 Å (4 O); H at 0.971 Å", "from_the_defect_Å": 0.97, "in_the_perfect_film": "Zn at 1.98 Å (4 O), Zn at 2.08 Å (4 O), In at 2.09 Å (5 O), Zn at 2.11 Å (4 O)", "moved_from_there_Å": 1.2, "in_the_perfect_film_in_r²SCAN": {"C_Q_MHz": -3.13, "η": 0.5}, "C_Q_MHz": {"r²SCAN": -6.28, "LAK": -6.61, "HSE06": -6.35}, "η": {"r²SCAN": 0.45, "LAK": 0.41, "HSE06": 0.47}}, {"nucleus": "¹¹⁵In of atom 26", "is": "a metal with a share of the trapped electrons", "neighbours": "O at 2.15, 2.17, 2.24 and 2.49 Å; nearest metal Zn at 2.72 Å", "from_the_defect_Å": 3.1, "in_the_perfect_film": "O at 2.03, 2.08, 2.09, 2.30 and 2.50 Å; nearest metal Zn at 3.14 Å", "moved_from_there_Å": 0.45, "s_electrons_gained_in_r²SCAN": 0.16, "in_the_perfect_film_in_r²SCAN": {"C_Q_MHz": 284, "η": 0.83}, "C_Q_MHz": {"r²SCAN": -310, "LAK": -322, "HSE06": -333}, "η": {"r²SCAN": 0.76, "LAK": 0.71, "HSE06": 0.75}}], "other_atoms_within_4_Å": {"columns": "the atom (and its neighbours), its distance from the defect in Å, C_Q in MHz in the perfect film in r²SCAN, the same here in r²SCAN, LAK and HSE06, and η here in r²SCAN", "rows": ["O 80 (In2GaZn) 2.31 2.21 -2.43 -2.40 -2.45 0.79", "O 121 (In3) 2.35 4.21 4.58 4.12 4.92 0.70", "Zn 40 (4 O) 2.38 -7.9 19.0 19.4 19.5 0.51", "Zn 44 (4 O) 2.43 17.4 -16.3 -16.5 -16.9 0.30", "O 85 (InGaZn) 2.56 5.04 5.01 4.60 5.24 0.44", "In 29 (6 O) 2.62 -153 -215 -215 -229 0.66", "In 0 (5 O) 2.70 277 -254 -252 270 1.00", "O 74 (In4) 2.89 1.89 2.64 2.53 2.75 0.58", "Ga 34 (4 O) 3.09 21.1 20.8 20.8 21.7 0.50", "O 139 (In2Zn) 3.27 4.17 3.76 3.35 4.01 0.95", "O 146 (GaZn2) 3.44 3.91 3.32 3.09 3.46 0.82", "O 134 (GaZn2) 3.63 4.33 4.34 4.06 4.50 0.63", "Zn 55 (4 O) 3.70 18.3 18.4 18.5 18.8 0.64", "O 84 (InZn2, was In2Zn2) 3.75 2.31 4.40 4.13 4.59 0.45", "O 153 (In2Zn2) 3.83 -2.31 -2.00 -1.91 -2.10 0.53", "O 131 (In3Zn) 3.93 1.48 -1.87 -1.73 -2.08 0.89", "O 83 (In3) 3.95 4.90 4.91 4.57 5.16 0.66", "In 8 (5 O) 3.97 281 269 265 284 0.70", "O 99 (In2Zn2) 4.00 -3.39 -2.82 -2.64 -3.03 0.42"]}, "run_times": ["r²SCAN ground state, with core levels and field gradients, in VASP, 2 runs (162 to 163 atoms): 634 to 673 s each on 16 vCPUs (AMD EPYC, Intel Xeon).", "LAK ground state, with core levels and field gradients, in VASP (163 atoms): 616 s on 16 vCPUs (Intel Xeon).", "HSE06 ground state, with core levels and field gradients, in VASP (163 atoms): 2,768 s on 16 vCPUs (AMD EPYC)."]}